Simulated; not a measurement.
{"formula": "CaGeO3", "space_group": "P-1", "property": "point defect", "of": {"defect": "Sb on Ge's site", "site": ["Ge", "2i", 0.1505, 0.9091, 0.2162]}, "method": {"name": "HSE06 supercell at one k-point, with the atoms held where r²SCAN left them after a search in PBEsol, and corrected for its size", "program": "VASP 6.6.1, with our DFT code for the band gap and the permittivities, and pydefect 0.10.1 for the correction"}, "notes": ["Only the nearest neighbours are listed, so longer bonds may be left out.", "The remaining notes are on the crystal's structure and ground state.", "A crystal with this formula and space group has been made, but this one began from another, predicted structure, and needn't have the same arrangement of atoms.", "The gap in r²SCAN is typically 20 to 30% too narrow, by our tests."], "caution": "Some of these results are doubtful; see the notes after them.", "structure": {"cell": {"a": 6.835, "b": 6.846, "c": 9.399, "alpha": 84.84, "beta": 70.65, "gamma": 77.32}, "sites": [["Ca", "2i", 0.0652, 0.4325, 0.1678], ["Ca", "2i", 0.2436, 0.2746, 0.4924], ["Ca", "2i", 0.2821, 0.8932, 0.8681], ["Ge", "2i", 0.1505, 0.9091, 0.2162], ["Ge", "2i", 0.2781, 0.7748, 0.4965], ["Ge", "2i", 0.4786, 0.4427, 0.8093], ["O", "2i", 0.0288, 0.2451, 0.7408], ["O", "2i", 0.0905, 0.1015, 0.0964], ["O", "2i", 0.0947, 0.6247, 0.5651], ["O", "2i", 0.1984, 0.9793, 0.3776], ["O", "2i", 0.2246, 0.5455, 0.9171], ["O", "2i", 0.3617, 0.8837, 0.6165], ["O", "2i", 0.3737, 0.3717, 0.2286], ["O", "2i", 0.4096, 0.7788, 0.104], ["O", "2i", 0.4803, 0.358, 0.634]], "relaxed_in": "r²SCAN", "starting_structure": "a calculated one from the Alexandria database"}, "values": {"host_band_gap_eV": 5.22, "stable_charges": [1, -1], "further_charges_may_be_stable": true, "transition_levels": [{"charges": "+1/-1", "above_valence_band_eV": 3.69, "below_conduction_band_eV": 1.53}]}, "ground_state": {"method": "r²SCAN", "program": "our DFT code", "energy_above_hull_meV_per_atom": 21, "magnetic_order": "none"}, "notes_on_the_results": {"notes": ["Charges from +1 to −1 were calculated, in a supercell of 90 atoms whose images lie 10.7 Å apart. There, at one mean-value k-point, away from Γ, VASP relaxed 13 defect structures with PBEsol, and then, with r²SCAN, the best at each charge that the defect held. A relaxation stops, often at its first step in the second functional, once it is predicted to gain under 4 meV more in the first or 8 meV in the second, and that gain is counted. One that runs out of steps may have up to 50 meV left. The size correction (after Kumagai and Oba) uses a static permittivity of 8.3 to 14.5 by axis. Of three sites it is on the one that is lowest at a charge of +1, by 0.21 and 0.24 eV in PBEsol. Its other charges were started only there, and on another site its levels may differ.", "VASP then ran HSE06 on three of the defect's structures and on the perfect cell, with the atoms held. Those are the states that were stable in r²SCAN or might become so, and the hybrid hasn't tested any other charge. The valence-band top is the perfect cell's highest level, moved by r²SCAN's step from its k-point to the true top, and the gap of 5.2 eV is HSE06's by our DFT code.", "As the Fermi level rises through the gap, the defect's charge goes from +1 to −1. (+1/−1) lies 3.69 eV above the valence-band top and 1.53 eV below the conduction-band bottom. It takes more than one electron at once, but there the charge 0 lies 0.06 eV higher, so near that a negative U isn't shown.", "Counting from the valence-band top, the study from r²SCAN's energies, in the same gap, has (+1/−1) at 3.58 eV.", "At a charge of +1, it has 5 O at 1.85 to 2.15 Å, where Ge had 4 O at 1.72 to 1.81 Å, and lies 0.3 Å off the site, and one O atom has moved 0.9 Å towards the defect's site. At a charge of −1, it has 4 O at 1.96 to 2.18 Å, where Ge had 4 O at 1.72 to 1.81 Å, and lies 0.5 Å off the site.", "At a charge of −1, HSE06 leaves a force of 0.8 eV/Å, net of any in the perfect cell, on an atom, so that state might gain up to some tenths of an eV by relaxing.", "HSE06 often makes so wide a gap too narrow, by a few tenths of an eV or, in the widest, by over 2 eV, so levels may lie further from one edge or both than is given, and one just inside the true gap may be missed.", "The remaining notes are on the crystal's structure and ground state.", "The crystal lies 21 meV per atom above another structure of this formula, one from the Materials Project in space group I4_1/a."], "on_the_method": {"known_error": "Twenty donors' levels were 0.13 eV from measured ones on average, but the eight deeper than 0.1 eV were 0.3 off and the worst 1.2."}}, "run_times": {"this_property": ["Our DFT code, r²SCAN single point (30 atoms, 24 k-points): 34 s on 4 vCPUs (Intel Xeon).", "Our DFT code, HSE06 single point with band energies (30 atoms, 18 k-points, bands at 3 k-points): 4.2 min on 16 vCPUs (Intel Xeon).", "Our DFT code, r²SCAN single point with band energies (30 atoms, 60 k-points, bands at 4 k-points): 9 s on 16 vCPUs (AMD EPYC).", "Our DFT code, r²SCAN DFPT Γ-point phonons, permittivity and Born charges with their ground state (30 atoms, 24 k-points, further k-points of its own for the field's response): 79 s on 16 vCPUs (AMD EPYC).", "pydefect, finite-size charge corrections, 14 runs: 2 to 3 s each on 4 vCPUs (AMD EPYC), summing to 33 s.", "Its runs, timed or not, include those on the perfect crystal, and the semilocal search for the defect's structures."]}}